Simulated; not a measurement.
{"formula": "KSbS3", "space_group": "P2_1", "property": "relaxed structure and formation energy", "method": {"name": "r²SCAN+rVV10", "program": "dft"}, "notes": ["A learned potential took the relaxation's first steps, and DFT finished it. No distortion of lower symmetry was looked for, except any that an order of spins or orbitals brings, so the crystal may be unstable against one.", "The values with spin–orbit coupling rest on a further run, with no atom moved. All the others leave it out.", "The hull is built from a list of measured and predicted phases of these elements, in the same method. Most of those were relaxed by a learned potential and then loosely by DFT, which in a few left the potential's cell as it was.", "A label such as S1 counts that element's sites, in the structure's order.", "The formation energy is relative to bcc K, rhombohedral Sb and orthorhombic S₈.", "The gap in r²SCAN+rVV10 is typically 20 to 30% too narrow, by our tests."], "structure": {"cell": {"a": 4.916, "b": 7.033, "c": 8.123, "beta": 91.78}, "sites": [["K", "2a", 0.1775, 0, 0.2321], ["Sb", "2a", 0.2274, 0.9608, 0.7752], ["S", "2a", 0.1136, 0.6081, 0.4274], ["S", "2a", 0.361, 0.2381, 0.9113], ["S", "2a", 0.4093, 0.4014, 0.4361]], "relaxed_in": "r²SCAN+rVV10", "before_relaxation": {"source": "a calculated one from the Alexandria database", "space_group": "P2_1", "cell": {"a": 4.999, "b": 7.355, "c": 8.402, "beta": 90.94}, "sites": [["K", "2a", 0.1947, 0, 0.2335], ["Sb", "2a", 0.219, 0.977, 0.7725], ["S", "2a", 0.1172, 0.6149, 0.4274], ["S", "2a", 0.3453, 0.2402, 0.9114], ["S", "2a", 0.4092, 0.4174, 0.4304]]}}, "values": {"formation_energy_eV_per_atom": -0.64, "energy_above_hull_meV_per_atom": 55, "cohesive_energy_eV_per_atom": 3.23, "band_gap_eV": 1.89, "gap_is_direct": true, "least_direct_gap_eV": 1.89, "density_g_per_cm3": 3.04, "volume_Å3_per_atom": 28.07, "magnetic_order": "none", "formation_energy_with_spin_orbit_eV_per_atom": -0.637, "band_gap_with_spin_orbit_eV": 1.85, "least_direct_gap_with_spin_orbit_eV": 1.86, "dimensions_of_bonding": 3, "is_polar": true, "nearest_neighbours_Å": {"S–S": 2.06, "Sb–S": 2.33, "K–S": 3.17}, "neighbours": {"K": "7 S at 3.17 to 3.45 Å [1 more S at 4.07 Å]", "Sb": "3 S (1 at 2.33, 1 at 2.53 and 1 at 2.55 Å) [SbS₃ trigonal pyramid]", "S1": "1 S at 2.06 Å, 1 Sb at 2.53 Å (S–S–Sb 101°) and 2 K at 3.20 and 3.24 Å", "S2": "1 Sb at 2.33 Å and 3 K (1 at 3.17, 1 at 3.25 and 1 at 3.40 Å)", "S3": "1 S at 2.06 Å, 1 Sb at 2.55 Å (S–S–Sb 112°) and 2 K at 3.40 and 3.45 Å"}, "shortest_distances_of_other_pairs_Å": {"K–Sb": 3.74}, "lowest_mixture_of_other_formulas": [{"formula": "KSbS2", "space_group": "C2/c", "share_of_atoms": 0.8, "formation_energy_eV_per_atom": -0.869, "structure_is_from": "the Materials Project"}, {"formula": "S", "share_of_atoms": 0.2}], "energy_above_that_mixture_meV_per_atom": 55}, "notes_on_the_results": {"notes": ["Another structure of this formula, one built by analogy with a form of KPS₃, in space group Immm, lies 98 meV per atom above the crystal.", "No moments survive from a start with parallel spins.", "The band gap is direct, at the zone-boundary point k = (0.5, 0, 0). Here k is in the reciprocal axes of the conventional cell."], "on_the_method": {"known_error": "On compounds with a large volume per atom in our tests, it missed measured formation enthalpies by 0.06 eV per atom and volumes by 1.7% on average. Its competing phases and elements may have used any of our builds. Put on one zero, their energies agreed within 0.13 meV per atom in nine of ten, but about one magnetic run in fifty ended in another state."}}, "run_times": {"relaxation_and_ground_state": ["The learned potential PET-MAD, first guess at the structure, which DFT may not use (10 atoms): 15 s on 4 vCPUs (AMD EPYC).", "r²SCAN+rVV10 single point, 2 runs (10 atoms): 10 s (24 k-points) and 19 s (40 k-points, spin-polarised) on 4 vCPUs (Intel Xeon).", "r²SCAN+rVV10 single point (10 atoms, 144 k-points): 10 s on 16 vCPUs (Intel Xeon).", "r²SCAN+rVV10 relaxation (10 atoms, 40 k-points, 9 steps): 19 s on 16 vCPUs (Intel Xeon).", "r²SCAN+rVV10 single point with band energies (10 atoms, 40 k-points, bands at 96 k-points): 13 s on 16 vCPUs (Intel Xeon).", "r²SCAN+rVV10 single point with band energies (10 atoms, 40 k-points, bands at 22 k-points): 17 s on 4 vCPUs (Intel Xeon).", "r²SCAN+rVV10+SOC single point with band energies (10 atoms, 24 k-points, bands at 12 k-points): 11 s on 16 vCPUs (Intel Xeon).", "Together these used 18 vCPU-minutes."]}}